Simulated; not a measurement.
{"formula": "AgMnIn4S8", "space_group": "R3m", "property": "Bader charges", "method": {"name": "r²SCAN, with Bader's analysis of the density", "program": "our DFT code", "known_error": "In our tests on over 100 crystals, our DFT code's and VASP's mean charges of an element differed by 0.01 e in the median, and by about 0.3 e at most, in perchlorates, where our DFT code's match a calculation with all the electrons."}, "notes": ["Sites are numbered by element in the order of the structure's list, and are given only where an element's atoms differ by 0.05 e or more.", "A Bader charge is not an oxidation state: in a salt it's usually smaller, and in an alloy it also counts how the atoms share the space.", "Our own script averages the atoms' charges, and gives any maximum of the density on a bond between two like atoms of a non-metal or metalloid to those atoms.", "Electrons between the atoms, as in an electride, count as an atom's unless the density has a maximum there.", "The remaining notes are on the crystal's structure and ground state.", "Without a U, r²SCAN can turn an insulating sulfide or selenide with moments into a metal, as r²SCAN did GaV₄S₈ in our tests, though most such metals had no gap in HSE06 either.", "r²SCAN can give a metal moments that are too large, or that the real one lacks, and can choose the wrong order."], "caution": "The crystal's structure or ground state is in some doubt; see the notes after the results.", "structure": {"cell": {"a": 7.628, "c": 18.514}, "sites": [["Ag", "3a", 0, 0, 0], ["Mn", "3a", 0, 0, 0.3742], ["In", "3a", 0, 0, 0.7569], ["In", "9b", 0.16, 0.84, 0.2146], ["S", "3a", 0, 0, 0.1364], ["S", "3a", 0, 0, 0.6211], ["S", "9b", 0.1517, 0.8483, 0.4628], ["S", "9b", 0.1815, 0.8185, 0.9656]], "relaxed_in": "r²SCAN", "starting_structure": "a calculated one from the Alexandria database"}, "values": {"mean_charges_e": {"Ag": 0.47, "Mn": 1.35, "In": 1.44, "S": -0.95}, "charges_of_unlike_sites_e": {"In1": 1.38, "In2": 1.45, "S1": -0.94, "S2": -0.97, "S3": -0.97, "S4": -0.91}, "mean_basin_volumes_Å3": {"Ag": 22.2, "Mn": 10.7, "In": 16.2, "S": 26.6}}, "ground_state": {"method": "r²SCAN", "program": "our DFT code", "energy_above_hull_meV_per_atom": 23, "magnetic_order": "ferromagnetic"}, "notes_on_the_results": {"notes": ["The remaining notes are on the crystal's structure and ground state.", "The Mn ions lie on a symmetry axis and, by a rough count from the net moment, may have their d level partly filled. Uniform strains that split it led to no clearly lower state, but no run started from a Jahn–Teller distortion that alternates from ion to ion. So r²SCAN could have missed a gap that needs such a distortion, or an order of the orbitals or charges."]}, "run_times": {"this_property": ["Our DFT code, r²SCAN single point with Bader charges (14 atoms, 400 k-points, spin-polarised): 58 s on 16 vCPUs (AMD EPYC)."]}}